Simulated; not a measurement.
{"formula": "Tl4UTe5", "space_group": "I4/m", "property": "electric field gradients and quadrupole couplings", "method": {"name": "r²SCAN+rVV10", "program": "dft", "known_error": "In our tests on 74 crystals, none a known magnet or with a U, 83 quadrupole couplings lay typically 10% from the measured ones, but small ones can be far off, and in four salts with nearly degenerate d orbitals Fe's Mössbauer splittings were mostly 1.6 to 3 times too large."}, "notes": ["The gradients are for atoms at rest. Vzz is the tensor's principal value of largest size. A site's number counts its element's sites in the structure's order.", "Spin–orbit coupling is left out, which can move the gradients at and beside Tl, U and Te. In our tests it moved some heavy elements' by next to nothing, and Bi's in Bi₂Se₃ by over half.", "We haven't compared a gradient at Tl with measurement, so the known error doesn't cover it.", "The gradients are those of the magnetic state, whose order, uneven filling of the orbitals or slight distortion can give a site a gradient or an asymmetry that the structure's symmetry forbids. Where it makes a site's atoms differ, the largest is given.", "The remaining notes are on the crystal's structure and ground state.", "A partly filled 5f shell has several states in r²SCAN, and a calculation can end in one that is up to 0.1 eV per atom above the lowest, with another gap and another ranking of the magnetic orders. In our tests, r²SCAN's volumes for metals with moments on uranium ran from 4% too small to 7% too large.", "DFT can miss strong correlation in the 5f bands of uranium, so the real states at the Fermi level may be quite different.", "r²SCAN+rVV10 can give a metal moments that are too large, or that the real one lacks, and can choose the wrong order."], "caution": "Some of these results are doubtful; see the notes after them.", "values": {"sites": {"Tl": {"Vzz_1e21_V_per_m2": -18.1, "asymmetry": 0.51}, "U": {"Vzz_1e21_V_per_m2": null}, "Te1": {"Vzz_1e21_V_per_m2": -4.95, "asymmetry": 0.0, "Vzz_axis": "along c (towards a neighbouring U)"}, "Te2": {"Vzz_1e21_V_per_m2": 27.5, "asymmetry": 0.32, "Vzz_axis": "along c (towards a neighbouring Tl)"}}}, "structure": {"cell": {"a": 10.518, "c": 6.223}, "sites": [["Tl", "8h", 0.1947, 0.4022, 0], ["U", "2a", 0, 0, 0], ["Te", "2b", 0, 0, 0.5], ["Te", "8h", 0.0951, 0.7253, 0]], "relaxed_in": "r²SCAN+rVV10", "starting_structure": "a calculated one from the Alexandria database"}, "ground_state": {"method": "r²SCAN+rVV10", "program": "dft", "energy_above_hull_meV_per_atom": 65, "magnetic_order": "ferromagnetic", "kind_of_order_is_decided_in_this_method": false}, "notes_on_the_results": {"notes": ["In 10²¹ V/m², Vzz comes out as +5.15 (asymmetry 0.00) at U. That isn't given as a value, since the f shell may be partly filled, and this calculation can't be relied on for which of its orbitals are filled.", "By Löwdin's projections, Te1's p orbital along the axis of Vzz holds 1.45 electrons, and the two across it 1.45 each on average; Te2's p orbital along the axis of Vzz holds 1.27 electrons, and the two across it 1.48 each on average. These counts move charge from anions to cations, so they compare only between sites with like neighbours, and to about 0.03 electron. In our tests such counts followed large changes of a gradient, but not always those of about 10%.", "At Tl, a coarser mesh of k-points may change the gradient by up to a quarter, or by 0.04 × 10²¹ V/m² where it is small.", "The remaining notes are on the crystal's structure and ground state.", "The ground state's moments on uranium are the spins alone, without the orbital moments that spin–orbit coupling brings. The real moments on uranium, and their order, may be quite different, and in many such metals they vanish.", "The magnetic order is undecided, since the lowest states are too close to rank with confidence."]}, "run_times": {"this_property": ["r²SCAN+rVV10 single point with electric field gradients, 2 runs (10 atoms, spin-polarised): 1.8 min (648 k-points) and 3.4 min (1,215 k-points) on 16 vCPUs (Intel Xeon).", "r²SCAN+rVV10 single point (10 atoms, 256 k-points, spin-polarised): 51 s on 16 vCPUs (AMD EPYC).", "Together these used 97 vCPU-minutes."]}}